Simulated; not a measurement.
{"formula": "CsLiHg2Cl6", "space_group": "R-3", "property": "band gap", "method": {"name": "HSE06, without phonons or spin–orbit coupling, but for the values that name the coupling", "program": "dft", "known_error": "In our tests on 150 semiconductors to which it gave 1 to 4 eV, HSE06 missed the measured gap by 0.3 eV on average, and was up to about 1 eV too narrow in ionic ones."}, "notes": ["The change that spin–orbit coupling makes to the gap is from HSE06 made self-consistent with it.", "Coordinates of k are in the reciprocal axes of the conventional cell."], "structure": {"cell": {"a": 6.604, "c": 24.729}, "sites": [["Cs", "3a", 0, 0, 0], ["Li", "3b", 0, 0, 0.5], ["Hg", "6c", 0, 0, 0.1703], ["Cl", "18f", 0.004, 0.3233, 0.5595]], "relaxed_in": "r²SCAN+rVV10", "starting_structure": "a calculated one from the Alexandria database"}, "values": {"band_gap_eV": 3.9, "gap_type": "indirect, but nearly direct", "valence_top_at": "zone-boundary point k = (0, 0, 1.5)", "conduction_bottom_at": "Γ", "least_direct_gap_eV": 3.92, "least_direct_gap_at": "Γ", "band_gap_with_spin_orbit_eV": 3.86, "least_direct_gap_with_spin_orbit_eV": 3.88}, "ground_state": {"method": "r²SCAN+rVV10", "program": "dft", "energy_above_hull_meV_per_atom": 49, "band_gap_eV": 3.07, "band_gap_with_spin_orbit_eV": 3.02, "magnetic_order": "none"}, "notes_on_the_results": {"notes": ["The remaining notes are on the crystal's structure and ground state.", "The crystal's relaxation began in space group P1 with 10 atoms in the primitive cell, and ended within 0.03 Å of the higher symmetry of space group R-3."]}, "run_times": {"this_property": ["HSE06 single point with band energies, 2 runs (10 atoms): 15 s (12 k-points, bands at 1 k-point) and 28 s (18 k-points, bands at 7 k-points) on 16 vCPUs (Intel Xeon).", "HSE06+SOC single point with band energies (10 atoms, 12 k-points, bands at 1 k-point): 92 s on 16 vCPUs (Intel Xeon).", "Together these used 36 vCPU-minutes."]}}